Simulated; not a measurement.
{"formula": "AgCuHfSe3", "space_group": "Cmcm", "property": "band gap", "method": {"name": "HSE06, without phonons or spin–orbit coupling, but for the values that name the coupling", "program": "dft", "known_error": "In our tests on nine compounds of Cu with an early transition metal, HSE06 was usually too wide, by 0.3 eV on average, and in two such oxides of Ag it was within 0.25."}, "notes": ["The change that spin–orbit coupling makes to the gap is from HSE06 made self-consistent with it.", "Coordinates of k are in the reciprocal axes of the conventional cell."], "structure": {"cell": {"a": 3.771, "b": 12.986, "c": 10.145}, "sites": [["Ag", "4c", 0, 0.2295, 0.25], ["Cu", "4c", 0, 0.5352, 0.25], ["Hf", "4a", 0, 0, 0], ["Se", "4c", 0, 0.9133, 0.25], ["Se", "8f", 0, 0.3608, 0.555]], "relaxed_in": "r²SCAN", "starting_structure": "a calculated one from the Open Quantum Materials Database"}, "values": {"band_gap_eV": 1.03, "gap_type": "indirect, but nearly direct", "valence_top_at": "zone-boundary point k = (0, 1, 0)", "conduction_bottom_at": "Γ", "least_direct_gap_eV": 1.05, "least_direct_gap_at": "zone-boundary point k = (0, 1, 0)", "band_gap_with_spin_orbit_eV": 0.99, "least_direct_gap_with_spin_orbit_eV": 1.01}, "ground_state": {"method": "r²SCAN", "program": "dft", "energy_above_hull_meV_per_atom": 60, "band_gap_eV": 0.54, "band_gap_with_spin_orbit_eV": 0.52, "magnetic_order": "none"}, "run_times": {"this_property": ["HSE06 single point with band energies, 2 runs (12 atoms): 16 s (20 k-points, bands at 1 k-point) and 42 s (96 k-points, bands at 3 k-points) on 16 vCPUs (AMD EPYC).", "HSE06 single point (12 atoms, 96 k-points): 46 s on 16 vCPUs (AMD EPYC).", "HSE06+SOC single point with band energies (12 atoms, 20 k-points, bands at 1 k-point): 42 s on 32 vCPUs (AMD EPYC).", "Together these used 50 vCPU-minutes."]}}